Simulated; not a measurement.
{"formula": "Rb2PdS2", "space_group": "Immm", "property": "Bader charges", "method": {"name": "r²SCAN+rVV10, with Bader's analysis of the density", "program": "our DFT code", "known_error": "In our tests on over 100 crystals, our DFT code's and VASP's mean charges of an element differed by 0.01 e in the median, and by about 0.3 e at most, in perchlorates, where our DFT code's match a calculation with all the electrons."}, "notes": ["A Bader charge is not an oxidation state: in a salt it's usually smaller, and in an alloy it also counts how the atoms share the space.", "Our own script averages the atoms' charges, and gives any maximum of the density on a bond between two like atoms of a non-metal or metalloid to those atoms.", "The remaining notes are on the crystal's structure and ground state.", "The gap in r²SCAN+rVV10 is typically 20 to 30% too narrow, by our tests."], "caution": "The crystal's structure or ground state is in some doubt; see the notes after the results.", "values": {"mean_charges_e": {"Rb": 0.78, "Pd": 0.22, "S": -0.89}, "mean_basin_volumes_Å3": {"Rb": 26.1, "Pd": 21.0, "S": 28.0}}, "structure": {"cell": {"a": 3.636, "b": 7.295, "c": 9.745}, "sites": [["Rb", "4i", 0, 0, 0.3094], ["Pd", "2b", 0, 0.5, 0.5], ["S", "4g", 0, 0.2112, 0]], "relaxed_in": "r²SCAN+rVV10", "starting_structure": "a calculated one, made by putting other elements into a structure from the Materials Project or the Crystallography Open Database and relaxing it with the learned potential PET-OMat"}, "ground_state": {"method": "r²SCAN+rVV10", "program": "our DFT code", "energy_above_hull_meV_per_atom": 0, "magnetic_order": "none"}, "notes_on_the_results": {"notes": ["The remaining notes are on the crystal's structure and ground state.", "Learned potentials relaxed some other structures of this formula and put them higher, and DFT didn't calculate them, so one may still be lower."]}, "run_times": {"this_property": ["Our DFT code, r²SCAN+rVV10 single point with Bader charges (5 atoms, 288 k-points): 16 s on 4 vCPUs (Intel Xeon)."]}}